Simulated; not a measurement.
{"material": "amorphous SiO₂/largely crystalline HfO₂ with an oxide layer of 50% Ce and 50% Sn", "family": "dipole layers between amorphous silica and largely crystalline hafnia", "design": {"dopant": "Sn", "codopant": "Ce", "share": 50}, "added_cations_1e14_per_cm2": {"Ce": 3.63, "Sn": 3.63}, "method": "Learned potentials made this structure. NEP89 quenched the two films, and PET-MAD relaxed them, and then, with every mass set to 25 u, melted the middle of the stack at 5000 K, held it at 3200 K for 4.5 ps, cooled it to 1400 K in 9 ps and then to 100 K, and relaxed it. r²SCAN at 500 eV (PAW, Γ point, dipole correction) then relaxed it for up to 12 steps, towards 0.12 eV/Å. Atoms tagged 0 stayed where the potentials put them, and those tagged 2 moved as one body. The undoped stacks' and crystalline oxides' values were calculated beforehand in the DFT code, with the same PAW files. A threshold shift is the vacuum step of a blank, which is the same stack with a layer of HfO₂, less this stack's.", "check_against_measurements": "This method missed its check: for six elements, differences between mean shifts were 0.32 V off, where 0.25 was allowed and predicting no change gives 0.44. That supports a large change's direction, and not its size. The other quantities are unchecked. No measured shift was compared for Ce. No measured shift was compared for Sn.", "limits": "There is no silicon channel, gate metal or fixed charge, and the layer was put at the interface by hand. The potentials have no explicit long-range electrostatics. PET-MAD's energies favour large dipoles more than r²SCAN's do, so it probably exaggerates differences between layers. The slab's free faces can set its gap. The melt's height is fixed by an assumed volume for each oxide, which the added thickness mostly repeats.", "note": "This is one small glass. Its step scatters from glass to glass by 0.6 to 1.2 V, depending on the layer, so only the mean of many is a prediction. A state's shares are as the DFT code divides it among the atoms, and another division would give other shares.", "zero_of_the_shifts": "The blank only adds HfO₂ to HfO₂, which should shift nothing, yet its vacuum step lies 0.26 ± 0.05 V from that of the stack with no layer, for an unknown cause. So the zero of these shifts is unsure by about that much, and those from the blank were mostly more negative than the measured ones.", "threshold_shift_of_all_cells_V": {"mean": -0.331, "standard_error": 0.055, "cells": 119, "mean_from_the_stack_with_no_layer": -0.073}, "left_out_of_the_mean_because": "the gap was under 0.2 eV", "r2SCAN": {"vacuum_step_hafnia_less_silica_eV": -2.641, "slab_gap_eV": 0.033, "highest_filled_state_shares": {"O": 0.95, "Si": 0.05, "Hf": 0.0, "Sn": 0.0, "Ce": 0.0}, "lowest_empty_state_shares": {"O": 0.04, "Si": 0.0, "Hf": 0.01, "Sn": 0.0, "Ce": 0.95}, "threshold_shift_V": 1.033, "largest_force_left_eV_per_angstrom": 1.338, "dopants": {"Ce": {"effective_coordination_number": 4.45, "oxygen_bond_angstrom": 2.199, "share_of_its_oxygens_on_Si": 0.06, "share_of_its_oxygens_on_Hf": 0.72}, "Sn": {"effective_coordination_number": 4.45, "oxygen_bond_angstrom": 2.004, "share_of_its_oxygens_on_Si": 0.24, "share_of_its_oxygens_on_Hf": 0.59}}, "Si_O_Si_bridges": 45, "oxygens_on_one_Si": 6, "O_O_bonds": 0}, "structure_from_the_learned_potentials": {"cell_angstrom": [10.5, 10.5, 29.0], "elements": "O O O Si O Si O Si O O O Si Si O Si O Si O O Si O O O Si Si O O O Si Si O Si O Si O Si O Si O Si O O Si O Si O O O O Si O O O O O O O O O O Si O Si O Si O O O O O Si O Hf Hf O Hf O O O O O O Hf O Hf Hf O Hf O Hf O O O O O Hf Hf Hf O O Hf O Hf O O O O Hf Hf O O O Hf O O O Hf O O Hf O O O Hf O O O O O O Hf O Hf O O O Hf O O Hf O O Hf O O O Sn Ce Sn Sn O Sn O O Ce O Ce O O O O O O O Ce O O O", "tags": "111010011010001111101001000000111001010101100100101101010011110010001110222112122122121111221112111212121121212122121122212221212111212212121221111111111111111111111111", "positions_angstrom": [[2.541, 5.861, 9.78], [4.629, 3.426, 10.781], [4.82, 0.401, 9.706], [3.048, 6.274, 8.295], [5.52, 5.59, 9.554], [3.704, 4.766, 5.83], [3.866, 1.414, 7.34], [3.61, 0.09, 10.707], [9.464, 0.601, 11.895], [5.513, 8.206, 5.215], [8.436, 6.825, 11.272], [8.765, 9.824, 6.148], [5.03, 0.634, 8.157], [2.208, 0.648, 5.391], [9.771, 9.636, 11.241], [4.298, 9.764, 11.91], [5.6, 7.04, 8.816], [9.352, 4.724, 12.374], [8.314, 1.473, 9.734], [8.962, 6.721, 6.339], [2.525, 9.924, 9.723], [8.94, 5.704, 7.619], [10.147, 10.12, 5.303], [2.499, 5.581, 11.374], [7.987, 1.631, 8.134], [7.657, 6.452, 5.368], [0.04, 3.918, 8.776], [5.44, 9.821, 7.266], [5.764, 9.775, 5.659], [8.961, 4.293, 8.415], [2.98, 1.456, 11.327], [5.802, 9.792, 12.596], [1.336, 2.834, 6.778], [3.611, 1.467, 5.74], [2.461, 5.691, 5.227], [7.415, 8.032, 11.027], [8.666, 0.412, 7.338], [8.097, 4.259, 11.483], [1.766, 6.825, 7.474], [1.134, 10.302, 8.946], [6.324, 6.992, 7.412], [8.196, 4.374, 9.853], [3.057, 2.95, 10.719], [6.371, 1.542, 8.207], [6.106, 6.777, 5.807], [8.302, 9.31, 10.666], [8.414, 3.063, 7.485], [5.112, 5.533, 5.404], [0.118, 9.502, 9.894], [1.471, 6.856, 5.865], [6.401, 7.991, 9.786], [0.72, 1.351, 8.982], [4.819, 0.511, 5.063], [1.45, 6.48, 12.148], [8.879, 8.308, 6.744], [4.097, 5.734, 11.866], [3.632, 4.993, 7.45], [3.628, 3.132, 5.417], [0.318, 2.744, 14.991], [7.957, 2.71, 11.988], [8.043, 1.241, 11.32], [5.669, 9.873, 14.173], [1.202, 9.896, 5.81], [1.726, 8.403, 5.33], [5.236, 4.917, 10.985], [1.096, 9.805, 7.414], [4.09, 7.516, 8.493], [7.354, 10.024, 5.331], [6.578, 4.846, 11.896], [2.525, 3.077, 9.224], [1.164, 2.807, 8.34], [10.402, 6.494, 5.597], [4.147, 9.391, 23.503], [9.403, 9.386, 23.515], [5.293, 0.638, 23.937], [8.369, 9.199, 19.641], [2.291, 6.497, 17.908], [0.367, 2.386, 22.118], [4.724, 6.265, 19.208], [5.619, 5.89, 22.118], [5.289, 4.14, 23.932], [7.002, 4.155, 20.304], [4.143, 5.887, 23.502], [8.149, 2.386, 21.932], [6.244, 9.432, 16.024], [1.484, 0.638, 22.4], [2.155, 8.011, 15.164], [3.218, 0.046, 18.015], [4.343, 1.825, 18.271], [8.664, 5.681, 19.743], [0.37, 9.387, 22.12], [8.145, 5.889, 21.931], [9.649, 1.742, 17.438], [10.006, 6.053, 18.121], [5.054, 4.199, 16.801], [1.479, 7.636, 22.396], [5.528, 1.992, 16.51], [7.93, 2.226, 19.656], [1.566, 4.204, 20.322], [2.853, 0.642, 23.875], [3.283, 6.792, 16.072], [0.046, 7.632, 23.93], [2.852, 5.645, 19.729], [5.289, 7.638, 23.933], [6.417, 2.954, 14.856], [10.316, 8.649, 12.419], [8.107, 0.638, 23.893], [5.819, 4.559, 18.568], [4.144, 2.387, 23.505], [2.396, 1.111, 19.799], [2.892, 5.884, 21.913], [3.831, 2.458, 15.214], [1.48, 4.136, 22.398], [2.898, 9.398, 21.915], [7.343, 5.888, 18.258], [5.624, 9.391, 22.123], [4.292, 1.95, 20.221], [4.914, 6.306, 14.877], [2.85, 4.139, 23.871], [9.401, 2.383, 23.514], [0.364, 5.885, 22.114], [6.933, 9.257, 18.166], [8.104, 7.638, 23.888], [6.735, 4.138, 22.414], [0.046, 4.135, 23.932], [1.592, 9.296, 17.821], [2.897, 2.385, 21.914], [9.545, 7.576, 20.091], [2.85, 7.64, 23.865], [9.907, 6.653, 14.516], [0.643, 7.645, 18.641], [7.489, 7.905, 15.648], [9.398, 5.884, 23.514], [2.753, 4.931, 15.257], [8.103, 4.137, 23.888], [8.153, 9.395, 21.932], [0.057, 10.488, 16.976], [0.05, 0.635, 23.935], [1.742, 7.315, 20.276], [6.739, 0.639, 22.417], [6.879, 7.768, 20.302], [5.623, 2.388, 22.124], [6.734, 7.639, 22.415], [9.399, 3.745, 19.623], [9.592, 8.94, 17.94], [6.712, 0.49, 11.925], [10.002, 6.594, 12.564], [4.874, 4.391, 14.468], [1.481, 9.508, 13.9], [5.44, 8.103, 18.882], [9.082, 0.582, 19.814], [2.052, 3.085, 15.871], [6.832, 2.758, 18.055], [1.748, 3.807, 17.71], [0.742, 2.619, 18.981], [6.316, 1.064, 20.304], [8.751, 6.466, 16.212], [10.392, 10.135, 15.129], [7.166, 0.761, 16.118], [4.602, 0.105, 16.554], [4.182, 9.508, 19.389], [6.512, 8.353, 12.319], [8.537, 4.328, 15.852], [4.263, 3.905, 19.878], [8.77, 2.471, 15.261], [2.226, 3.989, 11.659], [4.797, 7.99, 16.94], [1.75, 1.24, 17.016]]}, "structure_after_r2SCAN": {"cell_angstrom": [10.5, 10.5, 29.0], "elements": "O O O Si O Si O Si O O O Si Si O Si O Si O O Si O O O Si Si O O O Si Si O Si O Si O Si O Si O Si O O Si O Si O O O O Si O O O O O O O O O O Si O Si O Si O O O O O Si O Hf Hf O Hf O O O O O O Hf O Hf Hf O Hf O Hf O O O O O Hf Hf Hf O O Hf O Hf O O O O Hf Hf O O O Hf O O O Hf O O Hf O O O Hf O O O O O O Hf O Hf O O O Hf O O Hf O O Hf O O O Sn Ce Sn Sn O Sn O O Ce O Ce O O O O O O O Ce O O O", "tags": "111010011010001111101001000000111001010101100100101101010011110010001110222112122122121111221112111212121121212122121122212221212111212212121221111111111111111111111111", "positions_angstrom": [[2.451, 5.892, 9.758], [4.56, 3.426, 10.883], [4.663, 0.384, 9.671], [3.048, 6.274, 8.295], [5.392, 5.481, 9.444], [3.704, 4.766, 5.83], [3.866, 1.414, 7.34], [3.481, 0.096, 10.704], [9.32, 0.731, 11.84], [5.513, 8.206, 5.215], [8.423, 7.017, 11.558], [8.765, 9.824, 6.148], [5.03, 0.634, 8.157], [2.208, 0.648, 5.391], [9.628, 9.862, 11.016], [4.185, 9.804, 11.916], [5.582, 6.981, 8.809], [9.099, 4.822, 12.585], [8.329, 1.58, 9.725], [8.962, 6.721, 6.339], [2.335, 9.864, 9.849], [8.94, 5.704, 7.619], [10.147, 10.12, 5.303], [2.373, 5.602, 11.324], [7.987, 1.631, 8.134], [7.657, 6.452, 5.368], [0.04, 3.918, 8.776], [5.44, 9.821, 7.266], [5.764, 9.775, 5.659], [8.961, 4.293, 8.415], [2.859, 1.469, 11.331], [5.677, 10.043, 12.568], [1.388, 2.961, 6.768], [3.611, 1.467, 5.74], [2.461, 5.691, 5.227], [7.327, 8.13, 11.168], [8.666, 0.412, 7.338], [7.965, 4.405, 11.484], [1.766, 6.825, 7.474], [1.089, 10.354, 8.899], [6.324, 6.992, 7.412], [8.242, 4.512, 9.894], [2.983, 2.968, 10.745], [6.371, 1.542, 8.207], [6.106, 6.777, 5.807], [8.168, 9.369, 10.613], [8.414, 3.063, 7.485], [5.112, 5.533, 5.404], [-0.14, 9.637, 9.644], [1.471, 6.856, 5.865], [6.338, 7.777, 9.965], [0.785, 1.414, 8.954], [4.819, 0.511, 5.063], [1.318, 6.506, 12.117], [8.879, 8.308, 6.744], [3.991, 5.81, 11.797], [3.632, 4.993, 7.45], [3.628, 3.132, 5.417], [0.212, 4.272, 14.793], [7.78, 2.866, 11.96], [7.911, 1.412, 11.276], [5.548, 10.56, 14.046], [1.202, 9.896, 5.81], [1.726, 8.403, 5.33], [5.123, 4.931, 10.92], [1.096, 9.805, 7.414], [4.09, 7.516, 8.493], [7.354, 10.024, 5.331], [6.474, 5.071, 11.814], [2.548, 3.144, 9.232], [1.205, 2.872, 8.312], [10.402, 6.494, 5.597], [4.072, 10.786, 23.314], [9.328, 10.782, 23.326], [5.218, 2.033, 23.748], [8.324, 10.618, 19.489], [2.229, 7.867, 17.732], [0.292, 3.781, 21.929], [4.662, 7.628, 19.095], [5.544, 7.285, 21.929], [5.214, 5.536, 23.743], [6.914, 5.564, 20.106], [4.068, 7.283, 23.313], [8.074, 3.782, 21.743], [6.194, 10.693, 15.906], [1.409, 2.033, 22.211], [2.123, 9.266, 15.026], [3.142, 1.409, 17.83], [4.273, 3.173, 18.094], [8.558, 7.069, 19.612], [0.295, 10.783, 21.931], [8.07, 7.285, 21.742], [9.533, 2.981, 17.054], [9.894, 7.448, 17.946], [4.932, 5.699, 16.608], [1.404, 9.032, 22.207], [5.413, 3.286, 16.34], [7.801, 3.628, 19.485], [1.467, 5.6, 20.131], [2.778, 2.038, 23.686], [3.334, 7.993, 15.941], [-0.029, 9.028, 23.741], [2.772, 7.028, 19.566], [5.214, 9.034, 23.744], [6.371, 4.273, 14.741], [10.46, 8.981, 12.144], [8.032, 2.034, 23.704], [5.693, 5.922, 18.394], [4.069, 3.783, 23.316], [2.312, 2.471, 19.599], [2.817, 7.28, 21.724], [3.746, 3.802, 15.106], [1.406, 5.531, 22.208], [2.823, 10.794, 21.726], [7.244, 7.252, 18.085], [5.549, 10.786, 21.934], [4.19, 3.326, 20.061], [4.827, 7.648, 14.607], [2.775, 5.535, 23.682], [9.326, 3.779, 23.326], [0.289, 7.28, 21.926], [6.89, 10.598, 18.011], [8.029, 9.034, 23.699], [6.66, 5.534, 22.225], [-0.029, 5.53, 23.743], [1.533, 10.647, 17.56], [2.822, 3.781, 21.725], [9.466, 8.975, 19.895], [2.775, 9.035, 23.676], [10.086, 7.713, 14.378], [0.586, 9.025, 18.468], [7.684, 9.427, 15.494], [9.324, 7.28, 23.325], [2.651, 6.275, 15.1], [8.028, 5.533, 23.699], [8.078, 10.791, 21.743], [0.046, 11.811, 16.687], [-0.024, 2.03, 23.746], [1.663, 8.711, 20.078], [6.664, 2.035, 22.228], [6.843, 9.13, 20.114], [5.548, 3.784, 21.935], [6.659, 9.034, 22.226], [9.287, 5.133, 19.373], [9.57, 10.408, 17.793], [6.559, 0.64, 11.708], [9.965, 6.596, 12.732], [4.818, 5.679, 14.244], [0.474, 9.566, 13.963], [5.379, 9.462, 18.759], [9.019, 2.045, 19.595], [1.944, 4.454, 15.712], [6.772, 4.157, 17.808], [1.688, 5.16, 17.549], [0.664, 3.981, 18.85], [6.222, 2.453, 20.093], [8.529, 7.758, 16.184], [10.317, 11.301, 14.751], [7.015, 2.051, 15.852], [4.516, 1.401, 16.36], [4.08, 10.834, 19.161], [6.457, 8.601, 12.443], [8.32, 5.87, 15.354], [4.165, 5.257, 19.679], [8.585, 3.788, 15.124], [2.124, 4.028, 11.654], [4.853, 9.192, 16.805], [1.665, 2.584, 16.782]]}, "run_times": ["melt and quench of 2 cells with the learned potential PET-MAD, 64 runs (168 atoms): 2,200 to 5,643 s each on 4 vCPUs (AMD EPYC, Intel Xeon).", "r²SCAN relaxation, 127 runs (168 atoms): 482 to 7,716 s each on 16 vCPUs (AMD EPYC, Intel Xeon).", "HSE06 single point, 4 runs (168 atoms): 494 to 1,278 s each on 16 vCPUs (AMD EPYC, Intel Xeon)."]}